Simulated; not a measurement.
{"molecule": "Cu(NMe2)", "what": "How (dimethylamido)copper ionises, takes up an electron and breaks into ions, in the gas", "formula": "C2H6CuN", "ligands": {"NMe2": "dimethylamido"}, "about": "Each species is calculated as one molecule in vacuum, in its lowest form found. Molecules are chosen to fill series, and some have never been made.", "series": ["The ions of M(NMe2), in the gas", "The ions of CuX, in the gas", "Ions by the loss of NMe2 from M(NMe2), in the gas", "Ions by the loss of X from CuX, in the gas"], "method": {"program": "PySCF 2.15.1, with density fitting. Our own code converges most of its orbitals, by direct minimisation, moves the atoms, and does some of its sums in a faster order.", "structures": "Relaxed in ωB97X-D3(BJ) and def2-TZVP (def2-SVP on C and H past 12 atoms), with core potentials beyond Kr, and with diffuse s and p functions for an anion. Differences of its forces gave the harmonic vibrations. Hirshfeld's charges and spins rest on spherical, spin-restricted Hartree–Fock atoms in their ground configurations, with fractional fillings.", "search": "A neutral's shapes, conformers and spins were searched with the learned potential OrbMol-v2, and then with DFT. Each ion was relaxed in its likely spins, first in def2-SVP, from the neutral's structure, from forms that the potential proposed and, with up to 8 atoms, from stretched and bent ones. NMe2⁺ also started with a hydrogen moved on to the radical's N, O or S. An ion is given in the lowest form that any start reached, even if its bonds changed. Other isomers weren't searched for, and may lie lower.", "energies": "Differences of single points on those structures, with all electrons and scalar relativity (X2C), in x2c-TZVPPall with diffuse s, p and d functions (on H, x2c-TZVPall with a diffuse s). Each electronic state is the lowest found in ωB97X-D3(BJ), and the other methods start from it. Open shells are unrestricted, and so is a singlet where that was found to lower it. The main method is ωB97M-V, whose VV10 term is added after convergence, and B2GP-PLYP is a double hybrid. Each species has the spin that is lowest in ωB97M-V, unless all three other functionals put another lower. PBE0, and r²SCAN more so, tend to spread a hole or an extra electron too widely, which makes such ions too stable. An anion counts only if it holds its electron, in ωB97M-V and at its own structure, since the energy of one that doesn't depends on the basis.", "CCSD(T)": "On BHandHLYP's determinant of the same state, in x2c-QZVPPall with diffuse s to f functions (on H, x2c-TZVPPall with diffuse s and p). The empty orbitals are cut to the natural ones with fillings over about 10⁻⁴, and MP2 adds the rest. The valence is correlated, with the outer core of groups 1 to 12 and the filled d shell of groups 13 and 14. It isn't extrapolated to a complete basis.", "shared_terms": "Every method's value includes the same spin–orbit shift, from two-component X2C with Boettger's screening, in a split-valence basis, with 30% exact and 70% non-collinear Slater exchange, whose spin part is scaled where a transition metal's spin would otherwise change. In tests that scaling itself lowered a state by up to 0.14 eV (2% of an ionisation energy), and which states had it isn't recorded. The shift can also miss much of a degenerate level's lowering, which matters most in small radicals of heavy metals. Adiabatic values and thresholds are for 0 K, with the same unscaled zero-point energies. Vertical ones have none. An affinity is positive where the anion lies below the neutral.", "neutrals_whose_search_was_refined_in_PBE0-D3(BJ)_in_dft": ["Cu(NMe2)", "NMe2"]}, "checks_against_measurements": ["On 24 measured vertical ionisation energies of transition metals' compounds (d⁰ and d¹⁰ halides and oxides, metallocenes and two carbonyls), ωB97M-V is off by a mean of 0.22 eV (2.3%), which passes the limit of 5% that was set beforehand, as do its trends. It had no case like this one, so this counts as unchecked.", "On 23 measured adiabatic ionisation energies of transition metals' compounds (small oxides, carbonyls, Cp compounds and three monofluorides), ωB97M-V is off by a mean of 0.22 eV (2.9%), which passes the limit of 5% that was set beforehand, as do its trends. It had no case like this one, so this counts as unchecked.", "On 36 measured adiabatic electron affinities of transition metals' compounds (mostly oxides and carbonyls, with only two halides), ωB97M-V is off by a mean of 0.20 eV (9.8%), which passes the limit of 12% that was set beforehand, as do its trends. It had no case like this one, so this counts as unchecked.", "On 14 measured vertical detachment energies (two thirds of them of metal halides' closed-shell anions), ωB97M-V is off by a mean of 0.13 eV (2.7%), but that is too few to judge. It gave no value for 1 more. Its mean signed error is -2.0%, and its largest is 0.22 eV. Its differences between related molecules are 17% off, and 5 of the 5 that are clearly not zero have the right sign. The other methods' mean errors are PBE0-D3(BJ) 11.1% on 14, r²SCAN-D4 15.0% on 14, B2GP-PLYP-D3(BJ) 5.4% on 14, CCSD(T) 1.2% on 14.", "On 16 measured thresholds of dissociative ionisation (of halomethanes, three hydrides and three carbonyls), ωB97M-V is off by a mean of 0.25 eV (2.1%), which passes the limit of 3% that was set beforehand, as do its trends. It had no case like this one, so this counts as unchecked.", "Vertical affinities and the other thresholds have no check of their own."], "check_of_the_search": "120 of these molecules, of up to 25 atoms, were drawn at random and calculated again from other starts, with twice the search. Of 63 main-group ones, 59 kept their ionisation energies and adiabatic affinity within 0.05 eV (about 0.5% of an ionisation energy), and in 1 a value changed by over 0.2 eV or only one search found the ion. Of 57 with a transition metal, 54 kept their ionisation energies and adiabatic affinity within 0.05 eV (about 0.5% of an ionisation energy), and in none a value changed by over 0.2 eV or only one search found the ion.", "check_in_a_second_code": "Psi4 1.11 repeated ωB97M-V's single points for 56 small molecules drawn at random, from its own first guess and with no search for the electronic state. Of 99 adiabatic ionisation energies and affinities, 88 agree within 0.02 eV (about 0.2% of an ionisation energy, or 1% of an affinity), and 9 differ by over 0.1 eV. In 8 of those Psi4's total energies are the higher, as they would be if it stopped in a higher state. The median difference is 0.3 meV. ", "doubts": ["Some of these results are doubtful; see the notes after them."], "ionisation": {"vertical_ionisation_energy": {"eV": {"ωB97M-V": 6.98, "PBE0-D3(BJ)": 6.92, "r²SCAN-D4": 6.98, "B2GP-PLYP-D3(BJ)": 7.08, "CCSD(T)": 7.08}, "agreement": "They agree on its sign, and span 0.16 eV (2% of ωB97M-V's).", "of_which_eV": {"spin–orbit": 0.0}}, "adiabatic_ionisation_energy": {"eV": {"ωB97M-V": 6.68, "PBE0-D3(BJ)": 6.65, "r²SCAN-D4": 6.74, "B2GP-PLYP-D3(BJ)": 6.78, "CCSD(T)": 6.81}, "agreement": "They agree on its sign, and span 0.16 eV (2% of ωB97M-V's).", "of_which_eV": {"zero-point": -0.02, "spin–orbit": 0.0}}, "the_ion's_relaxation_from_the_neutral's_structure_in_ωB97M-V_eV": -0.27, "the_orbital_that_is_emptied_in_ωB97M-V": {"percent_on": {"N 2p": 68, "H 1s": 16, "Cu 3d": 5, "Cu 4s": 4}, "rms_radius_Å": 1.6, "without_that_electron_it_is_a": "doublet"}}, "attachment": {"vertical_electron_affinity": {"eV": {"ωB97M-V": 0.69, "PBE0-D3(BJ)": 0.79, "r²SCAN-D4": 0.92, "B2GP-PLYP-D3(BJ)": 0.73, "CCSD(T)": 0.78}, "agreement": "They agree on its sign, and span 0.23 eV (33% of ωB97M-V's).", "of_which_eV": {"spin–orbit": 0.0}}, "adiabatic_electron_affinity": {"eV": {"ωB97M-V": 0.8, "PBE0-D3(BJ)": 0.88, "r²SCAN-D4": 0.98, "B2GP-PLYP-D3(BJ)": 0.8, "CCSD(T)": 0.83}, "agreement": "They agree on its sign, and span 0.18 eV (22% of ωB97M-V's).", "of_which_eV": {"zero-point": 0.05, "spin–orbit": 0.0}}, "anion's_vertical_detachment_energy": {"eV": {"ωB97M-V": 0.87, "PBE0-D3(BJ)": 0.98, "r²SCAN-D4": 1.14, "B2GP-PLYP-D3(BJ)": 0.91, "CCSD(T)": 0.96}, "agreement": "They agree on its sign, and span 0.27 eV (31% of ωB97M-V's).", "of_which_eV": {"spin–orbit": 0.0}}, "the_ion's_relaxation_from_the_neutral's_structure_in_ωB97M-V_eV": -0.05, "the_extra_electron's_orbital_in_the_relaxed_anion_in_ωB97M-V": {"percent_on": {"Cu 4s": 65, "N 2p": 8, "Cu 3d": 5, "N 2s": 4, "beyond the free atoms' filled and partly filled shells": 16}, "rms_radius_Å": 2.4, "without_that_electron_it_is_a": "singlet"}}, "breaking": {"a_threshold_is": "The least energy that an electron has to bring, for two parts at rest in their lowest forms. An ion can appear later than that, since no barrier or rate of breaking is calculated, and attachment happens only at the molecule's resonances, which aren't calculated either. A negative threshold means that the step gives out energy. To break a bond into neutrals or an ion pair, an electron usually has to excite the molecule first, which can take several eV more than the energy given. Only the breaks that are listed were calculated, and another, such as one within a ligand or the loss of H2 or HX, may need less.", "breaks": [{"parts": [{"species": "Cu", "name": "copper atom", "spins": {"Cu": "doublet", "Cu⁺": "singlet", "Cu⁻": "singlet"}, "in_ωB97M-V_eV": {"adiabatic ionisation energy": 7.7, "adiabatic electron affinity": 1.09}}, {"species": "NMe2", "name": "dimethylaminyl radical", "spins": {"NMe2": "doublet", "NMe2⁺": "singlet", "NMe2⁻": "singlet"}, "in_ωB97M-V_eV": {"adiabatic ionisation energy, to NMe2⁺ (rearranged)": 5.76, "adiabatic electron affinity": 0.47}, "notes": ["NMe2⁺ has 1 stretched or broken C–H bond (1.97 Å) and 1 new N–H contact at a bonding distance (1.02 Å).", "In the search's def2-SVP, the lowest form with the neutral's bonds is a triplet 3.2 eV higher, which may not be a minimum."]}], "thresholds": [{"bond dissociation energy at 0 K": "Cu(NMe2) → Cu + NMe2", "eV": {"ωB97M-V": 1.86, "PBE0-D3(BJ)": 1.7, "r²SCAN-D4": 1.9, "B2GP-PLYP-D3(BJ)": 1.93, "CCSD(T)": 2.1}, "agreement": "They agree on its sign, and span 0.40 eV (22% of ωB97M-V's).", "of_which_eV": {"zero-point": -0.09, "spin–orbit": 0.0}}, {"dissociative ionisation": "e⁻ + Cu(NMe2) → Cu⁺ + NMe2 + 2 e⁻", "eV": {"ωB97M-V": 9.56, "PBE0-D3(BJ)": 9.69, "r²SCAN-D4": 10.17, "B2GP-PLYP-D3(BJ)": 9.76, "CCSD(T)": 9.84}, "agreement": "They agree on its sign, and span 0.61 eV (6% of ωB97M-V's).", "of_which_eV": {"zero-point": -0.09, "spin–orbit": 0.0}, "dissociation_energy_of_Cu(NMe2)⁺_into_these_in_ωB97M-V_eV": 2.88}, {"dissociative ionisation": "e⁻ + Cu(NMe2) → Cu + NMe2⁺ (rearranged) + 2 e⁻", "eV": {"ωB97M-V": 7.62, "PBE0-D3(BJ)": 7.58, "r²SCAN-D4": 7.89, "B2GP-PLYP-D3(BJ)": 7.66, "CCSD(T)": 7.83}, "agreement": "They agree on its sign, and span 0.31 eV (4% of ωB97M-V's).", "of_which_eV": {"zero-point": 0.06, "spin–orbit": 0.0}, "dissociation_energy_of_Cu(NMe2)⁺_into_these_in_ωB97M-V_eV": 0.94}, {"dissociative attachment": "e⁻ + Cu(NMe2) → Cu⁻ + NMe2", "eV": {"ωB97M-V": 0.77, "PBE0-D3(BJ)": 0.61, "r²SCAN-D4": 0.65, "B2GP-PLYP-D3(BJ)": 0.86, "CCSD(T)": 0.86}, "agreement": "They agree on its sign, and span 0.25 eV (32% of ωB97M-V's).", "of_which_eV": {"zero-point": -0.09, "spin–orbit": 0.0}, "dissociation_energy_of_Cu(NMe2)⁻_into_these_in_ωB97M-V_eV": 1.57}, {"dissociative attachment": "e⁻ + Cu(NMe2) → Cu + NMe2⁻", "eV": {"ωB97M-V": 1.4, "PBE0-D3(BJ)": 1.3, "r²SCAN-D4": 1.5, "B2GP-PLYP-D3(BJ)": 1.46, "CCSD(T)": 1.59}, "agreement": "They agree on its sign, and span 0.29 eV (21% of ωB97M-V's).", "of_which_eV": {"zero-point": -0.16, "spin–orbit": 0.0}, "dissociation_energy_of_Cu(NMe2)⁻_into_these_in_ωB97M-V_eV": 2.19}, {"ion pair": "e⁻ + Cu(NMe2) → Cu⁻ + NMe2⁺ (rearranged) + e⁻", "eV": {"ωB97M-V": 6.53, "PBE0-D3(BJ)": 6.5, "r²SCAN-D4": 6.64, "B2GP-PLYP-D3(BJ)": 6.59, "CCSD(T)": 6.6}, "agreement": "They agree on its sign, and span 0.14 eV (2% of ωB97M-V's).", "of_which_eV": {"zero-point": 0.06, "spin–orbit": 0.0}}]}], "notes": ["In ωB97M-V the lowest dissociative ionisation here is e⁻ + Cu(NMe2) → Cu + NMe2⁺ (rearranged) + 2 e⁻, at 7.62 eV. It's the lowest in the other methods too.", "Of the thresholds given, the lowest whose ion keeps its own bonds is e⁻ + Cu(NMe2) → Cu⁺ + NMe2 + 2 e⁻, at 9.56 eV.", "In ωB97M-V the lowest dissociative attachment here is e⁻ + Cu(NMe2) → Cu⁻ + NMe2, at 0.77 eV. It's the lowest in the other methods too."]}, "structures": [{"species": "Cu(NMe2)", "spin": "singlet", "in_ωB97X-D3(BJ)": {"parts": [{"part": "Cu", "count": 1, "Hirshfeld_charge_e": 0.38}, {"part": "NMe2", "count": 1, "distances_Å": {"Cu–N": 1.829}, "Hirshfeld_charge_e": -0.38}], "zero_point_energy_eV": 2.206, "atoms_Å": "Cu 0.000 0.000 0.000; C 1.096 2.579 -0.153; N 0.167 1.653 -0.765; C 0.261 1.714 -2.208; H 0.871 3.608 -0.480; H 1.008 2.558 0.937; H 2.155 2.392 -0.409; H -0.460 1.037 -2.674; H 1.262 1.467 -2.606; H 0.027 2.734 -2.557"}}, {"species": "Cu(NMe2)⁺", "spin": "doublet", "⟨S²⟩_in_ωB97M-V": 0.76, "spins_relaxed": ["doublet", "quartet"], "starts_relaxed": {"by the learned potential": 14, "by DFT": 3}, "in_ωB97X-D3(BJ)": {"parts": [{"part": "Cu", "count": 1, "Hirshfeld_charge_e": 0.68, "Hirshfeld_spin": 0.06}, {"part": "NMe2", "count": 1, "distances_Å": {"Cu–N": 1.891}, "Hirshfeld_charge_e": 0.32, "Hirshfeld_spin": 0.93}], "zero_point_energy_eV": 2.186, "atoms_Å": "Cu 0.000 0.000 0.000; C -1.903 -1.789 1.343; N -0.551 -1.288 1.270; C 0.344 -1.852 2.253; H -2.329 -1.538 2.322; H -1.895 -2.883 1.264; H -2.527 -1.370 0.557; H 1.339 -1.417 2.185; H -0.064 -1.687 3.258; H 0.408 -2.938 2.104"}}, {"species": "Cu(NMe2)⁻", "spin": "doublet", "⟨S²⟩_in_ωB97M-V": 0.76, "starts_relaxed": {"by the learned potential": 10, "by DFT": 2}, "in_ωB97X-D3(BJ)": {"parts": [{"part": "Cu", "count": 1, "Hirshfeld_charge_e": -0.37, "Hirshfeld_spin": 0.91}, {"part": "NMe2", "count": 1, "distances_Å": {"Cu–N": 1.901}, "Hirshfeld_charge_e": -0.63, "Hirshfeld_spin": 0.09}], "zero_point_energy_eV": 2.154, "atoms_Å": "Cu 0.000 0.000 0.000; C 1.322 2.596 -0.256; N 0.460 1.630 -0.864; C 0.501 1.751 -2.289; H 1.036 3.641 -0.515; H 1.293 2.514 0.836; H 2.390 2.500 -0.562; H -0.160 1.016 -2.763; H 1.517 1.602 -2.723; H 0.177 2.758 -2.637"}}], "notes_on_the_results": {"doubts": ["Cu(NMe2)⁺ keeps 1 imaginary mode, of up to 76i cm⁻¹, which pushing the atoms that way didn't remove."]}, "run_times": ["ωB97X-D3(BJ) relaxations of a neutral species, with its vibrations, and its single points in four functionals and with spin–orbit coupling, and its ions at that structure, its Hartree–Fock orbitals and its dipole in small fields, in PySCF, 3 runs (1 to 10 atoms): 34 to 564 s each on 4 vCPUs (AMD EPYC).", "CCSD(T) in a quadruple-zeta basis, in PySCF, 6 runs (10 atoms): 190 to 988 s each on 16 vCPUs (AMD EPYC, Intel Xeon).", "search over the ions' shapes, conformers and spins, with the learned potential OrbMol-v2, 2 runs (9 to 10 atoms): 14 to 78 s each on 4 vCPUs (AMD EPYC, Intel Xeon).", "ωB97X-D3(BJ) relaxations of a cation, with its vibrations, and its single points in four functionals and with spin–orbit coupling, in PySCF, 3 runs (1 to 10 atoms): 14 to 839 s each on 4 vCPUs (AMD EPYC, Intel Xeon).", "ωB97X-D3(BJ) relaxations of an anion, with its vibrations, and its single points in four functionals and with spin–orbit coupling, in PySCF, 3 runs (1 to 10 atoms): 33 to 710 s each on 4 vCPUs (AMD EPYC, Intel Xeon).", "CCSD(T) in a quadruple-zeta basis, in PySCF, 6 runs (1 to 9 atoms): 12 to 250 s each on 4 vCPUs (AMD EPYC, Intel Xeon)."]}